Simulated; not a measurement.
{"formula": "CaBeTeO5", "space_group": "C2/c", "property": "orbital make-up of the electronic states", "method": {"name": "r²SCAN, with Löwdin's projections of the states", "program": "our DFT code", "known_error": "In our tests on 61 crystals, our DFT code and VASP agreed within 0.05 eV on a centre and 1 point on a share nine times in ten, but another choice of orbitals often changes a share by 10 to 60% of itself, and typically moves a centre by 0.1 eV, or by 0.3 for an early metal's d and 0.7 for a metal's p."}, "notes": ["Our DFT code projects the states on free atoms' orbitals, made orthogonal by Löwdin's method, and our own script averages over energy, so counts and shares are approximate.", "A shell's centre is the mean energy of the middle 80% of its filled states, over all its element's atoms, and its marks are the means around their 10% and 90% points. Its count includes its share of the bonds, so a formally empty shell has one too.", "What a shell has below the lowest energy that is counted, as in the 2s bands of N, O and F, is left out, so its count can be short.", "Energies are from the valence-band top, and states are counted down to −12 eV, or −17 for Te 5s. A shell may have gaps between its marks, so its centre is a mean and needn't be a level. Weight in a distant band can pull a mark far out, and the centre too.", "The shares of the highest filled and the lowest empty state are means over any states that are degenerate with them. Those within 0.3 eV can differ, since a flatter band nearby can outweigh that state.", "The rest of the states lies in shells that aren't named, such as most elements' outer s, or in no orbital, as between the atoms. Most metals' empty p shells aren't projected on, so their neighbours' counts and shares take in part of that weight.", "The empty d shell of Ca is projected on for the shares, and not for the counts.", "The d shell of Ca is wide enough to take in part of the neighbours' states, so its weight in the filled states can be too high.", "These states are calculated without spin–orbit coupling, which would split Te 5p.", "The remaining notes are on the crystal's structure and ground state.", "The gap in r²SCAN is typically 20 to 30% too narrow, by our tests."], "structure": {"cell": {"a": 6.517, "b": 8.62, "c": 7.132, "beta": 115.02}, "sites": [["Ca", "4e", 0, 0.3439, 0.25], ["Be", "4e", 0, 0.691, 0.25], ["Te", "4a", 0, 0, 0], ["O", "4e", 0, 0.082, 0.25], ["O", "8f", 0.1013, 0.2021, 0.615], ["O", "8f", 0.1927, 0.4356, 0.9094]], "relaxed_in": "r²SCAN", "starting_structure": "a calculated one from the Alexandria database"}, "values": {"filled_shells": {"Te 5s": {"electrons_per_atom": 0.7, "centre_eV": -9.65, "lower_mark_eV": -10.6, "upper_mark_eV": -6.4}, "Te 5p": {"electrons_per_atom": 1.3, "centre_eV": -5.56, "lower_mark_eV": -7.8, "upper_mark_eV": -3.6}, "O 2p": {"electrons_per_atom": 5.1, "centre_eV": -2.29, "lower_mark_eV": -5.9, "upper_mark_eV": -0.6}}, "shares_within_0.3_eV_of_the_valence_band_top_percent": {"O 2p": 96, "Ca 3d": 3, "the rest": 1}, "shares_within_0.3_eV_of_the_conduction_band_bottom_percent": {"O 2p": 39, "Te 5s": 31, "Ca 3d": 1, "the rest": 29}, "shares_of_the_highest_filled_state_percent": {"O 2p": 96, "Ca 3d": 3, "the rest": 1}, "shares_of_the_lowest_empty_state_percent": {"O 2p": 36, "Te 5s": 30, "Ca 3d": 1, "the rest": 34}}, "ground_state": {"method": "r²SCAN", "program": "our DFT code", "energy_above_hull_meV_per_atom": 15, "magnetic_order": "none"}, "run_times": {"this_property": ["Our DFT code, r²SCAN single point with density of states, 2 runs (16 atoms, 100 k-points, 1,296-point k-mesh for the density of states): 25 to 32 s each on 16 vCPUs (Intel Xeon).", "Of these, the runs added for the analysis of the shells (methods run: r²SCAN) used 8.5 vCPU-minutes.", "Of these, the runs added for the analysis of the band edges (methods run: r²SCAN) used 6.7 vCPU-minutes.", "A calculation may also rest on runs that weren't added for it."]}}